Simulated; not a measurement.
{"formula": "PdCu2Au2", "space_group": "Cmc2_1", "property": "band gap", "method": {"name": "HSE06, without phonons or spin–orbit coupling", "program": "dft", "known_error": "In our tests HSE06 closed several narrow gaps, of up to 0.3 eV, and an optical one of 0.75 eV. A zero can also be false where the real crystal has a lower symmetry."}, "structure": {"cell": {"a": 4.138, "b": 13.465, "c": 5.332}, "sites": [["Pd", "4a", 0, 0.1032, 0], ["Cu", "4a", 0, 0.1074, 0.4963], ["Cu", "4a", 0, 0.3135, 0.75], ["Au", "4a", 0, 0.2929, 0.2469], ["Au", "4a", 0, 0.5023, 0.7419]], "relaxed_in": "r²SCAN", "starting_structure": "a calculated one from the Alexandria database"}, "values": {"band_gap_eV": 0.0, "band_gap_with_spin_orbit_eV": null}, "ground_state": {"method": "r²SCAN", "program": "dft", "energy_above_hull_meV_per_atom": 64, "band_gap_eV": 0.0, "band_gap_with_spin_orbit_eV": 0.0, "magnetic_order": "none"}, "notes_on_the_results": {"notes": ["HSE06 with spin–orbit coupling wasn't run, since so plain a metal would have no gap with it either."]}, "run_times": {"this_property": ["HSE06 single point with band energies (10 atoms, 135 k-points, bands at 11 k-points): 41 s on 16 vCPUs (AMD EPYC)."]}}